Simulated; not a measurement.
{"formula": "Ca2La2Zn3", "space_group": "R-3m", "property": "orbital make-up of the electronic states", "method": {"name": "r²SCAN, with Löwdin's projections of the states", "program": "our DFT code", "known_error": "In our tests on 61 crystals, our DFT code and VASP agreed within 0.05 eV on a centre and 1 point on a share nine times in ten, but another choice of orbitals often changes a share by 10 to 60% of itself, and typically moves a centre by 0.1 eV, or by 0.3 for an early metal's d and 0.7 for a metal's p."}, "notes": ["Our DFT code projects the states on free atoms' orbitals, made orthogonal by Löwdin's method, and our own script averages over energy, so counts and shares are approximate.", "A shell's centre is the mean energy of the middle 80% of its filled states, over all its element's atoms, and its marks are the means around their 10% and 90% points. Its count includes its share of the bonds, so a formally empty shell has one too.", "In our tests against measurement (in arXiv:1505.05245 and arXiv:2007.11150), r²SCAN put the d states of Zn and Cd 1.6 to 3.2 eV too high.", "Energies are from the Fermi level, and states are counted down to −12 eV, or −17 for La 5d and Zn 3d. A shell may have gaps between its marks, so its centre is a mean and needn't be a level. Weight in a distant band can pull a mark far out, and the centre too.", "Densities of states are of both spins, and are converged to about 5%, except beside narrow peaks and in dips. Those at the Fermi level are averaged over about 0.1 eV, so beside a steep edge they take in its tail.", "The rest of the states lies in shells that aren't named, such as most elements' outer s, or in no orbital, as between the atoms. Most metals' empty p shells aren't projected on, so their neighbours' counts and shares take in part of that weight.", "The empty d shell of Ca is projected on for the shares, and not for the counts.", "The d shells of Ca and La are wide enough to take in part of the neighbours' states, so their weight in the filled states and at the Fermi level can be too high.", "The f shell of La is empty in the free atom, so its count is mixed in from other states, and its weight in the filled states and at the Fermi level depends much on the projection."], "values": {"filled_shells": {"La 5d": {"electrons_per_atom": 2.9, "centre_eV": -1.45, "lower_mark_eV": -4.2, "upper_mark_eV": -0.2}, "La 4f": {"electrons_per_atom": 0.2, "centre_eV": -0.86, "lower_mark_eV": -3.9, "upper_mark_eV": -0.2}, "Zn 3d": {"electrons_per_atom": 10.0, "centre_eV": -7.2, "lower_mark_eV": -7.3, "upper_mark_eV": -7.0}}, "states_at_the_fermi_level_per_eV_per_atom": 0.56, "mean_states_per_eV_per_atom_in_ranges_from_the_fermi_level": {"−1.5 to 0 eV": 0.75, "−0.3 to 0 eV": 0.84, "0 to 0.3 eV": 0.96, "0 to 1.5 eV": 0.89}, "shares_at_the_fermi_level_percent": {"La 5d": 46, "Ca 3d": 22, "La 4f": 5, "Zn 3d": 1, "the rest": 27}, "states_at_the_fermi_level_per_eV_per_atom_of_its_element": {"Ca 3d": 0.42, "La 5d": 0.89, "La 4f": 0.088, "Zn 3d": 0.008}}, "structure": {"cell": {"a": 5.244, "c": 25.266}, "sites": [["Ca", "6c", 0, 0, 0.1275], ["La", "6c", 0, 0, 0.3805], ["Zn", "3a", 0, 0, 0], ["Zn", "6c", 0, 0, 0.2538]], "relaxed_in": "r²SCAN", "starting_structure": "a calculated one from the Alexandria database"}, "ground_state": {"method": "r²SCAN", "program": "our DFT code", "energy_above_hull_meV_per_atom": 69, "magnetic_order": "none"}, "notes_on_the_results": {"notes": ["Within 1.5 eV of the Fermi level the density of states, per eV and atom and averaged over about 0.1 eV, is highest (1.59) at +1.30 eV. Within 1.5 eV of the Fermi level it is lowest (0.25) at the lower end of that range."]}, "run_times": {"this_property": ["Our DFT code, r²SCAN single point with density of states, 2 runs (7 atoms, 8×8×8 k-mesh, 15×15×15 k-mesh for the density of states): 24 to 31 s each on 16 vCPUs (AMD EPYC).", "Of these, the runs added for the analysis of the shells (methods run: r²SCAN) used 8.3 vCPU-minutes.", "Of these, the runs added for the analysis of the Fermi level (methods run: r²SCAN) used 6.4 vCPU-minutes.", "A calculation may also rest on runs that weren't added for it."]}}